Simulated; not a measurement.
{"formula": "Hg2Cd2ZnTe5", "space_group": "I-4m2", "property": "refractive index and optical absorption", "method": {"name": "r²SCAN+rVV10 by independent particles, moved to HSE06's gap, without excitons, local fields, phonons or spin–orbit coupling", "program": "dft", "known_error": "In our tests on 54 crystals with direct gaps over 1.2 eV, it missed the refractive index measured below the gap by 3% on average, while Abbe numbers were about a quarter too high, and absorption near the edge was often only half the measured."}, "notes": ["If p, d or f levels of Hg and Te form a band edge, spin–orbit coupling mixes them, which can shrink the spread between polarisations.", "The remaining notes are on the crystal's structure and ground state.", "The ground state's two gaps alone don't show whether spin–orbit coupling has inverted the bands.", "With spin–orbit coupling a gap in r²SCAN+rVV10 is usually too narrow, unless the bands are inverted, so it needn't be nearer the real one than the gap without."], "caution": "Some of these results are doubtful; see the notes after them.", "values": {"refractive_index_at_long_wavelengths": 3.02, "electronic_permittivity": 9.12, "refractive_index_at_589_nm": 3.29, "refractive_index_at_589_nm_by_polarisation": {"across c": 3.26, "along c": 3.35}, "birefringence_at_long_wavelengths": 0.02, "birefringence_at_589_nm": 0.087, "abbe_number": null, "onset_of_direct_absorption_at_1_per_μm_eV": 0.93, "onset_above_band_gap_eV": 0.06, "onset_of_direct_absorption_at_10_per_μm_eV": 1.92, "direct_absorption_at_589_nm_per_μm": 14, "efficiency_of_an_ideal_solar_cell_0.5_μm_thick_by_direct_absorption_percent": 27.0}, "structure": {"cell": {"a": 4.536, "c": 32.356}, "sites": [["Hg", "4e", 0, 0, 0.1985], ["Cd", "4e", 0, 0, 0.4046], ["Zn", "2a", 0, 0, 0], ["Te", "2c", 0, 0.5, 0.25], ["Te", "4f", 0, 0.5, 0.0438], ["Te", "4f", 0, 0.5, 0.6467]], "relaxed_in": "r²SCAN+rVV10", "starting_structure": "a calculated one, made by putting other elements into a structure from the Materials Project or the Crystallography Open Database and relaxing it with the learned potential PET-OMat"}, "ground_state": {"method": "r²SCAN+rVV10", "program": "dft", "energy_above_hull_meV_per_atom": 11, "magnetic_order": "none"}, "notes_on_the_results": {"notes": ["Every transition is moved up by 0.41 eV, which makes the least direct gap 0.88 eV, as in HSE06. That is also its band gap.", "The transition across r²SCAN+rVV10's least direct gap, at Γ, is allowed: its Kane energy 2|p|²/m is 6.98 eV, as a mean over polarisations (10 across c and 0.00 along c). That is summed over the 2 transitions within about 0.03 eV of the lowest. Another strong transition lies only 0.12 eV higher, and isn't counted.", "Some polarisation reaches 1 per μm at 0.91 eV, and at 1.03 eV all of them do, a spread of 0.12 eV. By axis, it is first reached at 0.91 eV across c and 1.03 eV along c.", "Up to 8 eV, the mean ε₂, smoothed, has peaks of 8.6 at 3.1 eV, 13 at 5.2 eV and 9.0 at 6.5 eV.", "Light of 589 nm lies above the direct gap, so the index there is the real part of a complex one, which we haven't tested and which can change fast with the wavelength. The mean index rises by 0.0709 from 656 to 486 nm, for an Abbe number of 32.3, which doesn't count, since the crystal absorbs at or near those wavelengths.", "Sunlight (AM1.5G) offers 52.1 mA/cm² above the band gap of 0.88 eV, of which a film 500 nm thick on a mirror, with no reflection at its front, absorbs 49.8. With only the radiative loss of a perfect absorber with that gap, a film's efficiency would be 27.0%.", "Spin–orbit coupling, which is left out, narrows the least direct gap by 0.30 eV, and may move the onsets by as much. A solar cell's efficiency could be far from this one.", "The onsets share the error of HSE06's gap. In our tests on 27 semiconductors to which it gave under 1 eV, HSE06 missed the measured gap by 0.2 eV on average.", "The remaining notes are on the crystal's structure and ground state.", "In r²SCAN+rVV10, a gap as narrow as this crystal's is often half the real one, or less."]}, "run_times": {"this_property": ["HSE06 single point with band energies (10 atoms, 49 k-points, bands at 1 k-point): 37 s on 16 vCPUs (AMD EPYC).", "r²SCAN+rVV10 single point with independent-particle optics, 2 runs (10 atoms, 128 k-points): 48 s (1 k-point for the optics, 14 empty bands) and 8.5 min (58 empty bands) on 4 vCPUs (AMD EPYC).", "Together these used 47 vCPU-minutes."]}}